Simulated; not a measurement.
{"formula": "Cm2Ni2Cu", "space_group": "Immm", "property": "relaxed structure and formation energy", "method": {"name": "r²SCAN", "program": "dft", "known_error": "On compounds of Pa to Cm in our tests, with or without rVV10, it missed over 50 measured formation enthalpies by 0.07 to 0.08 eV per atom and 147 volumes by 2.2% on average."}, "notes": ["DFT took every step of the relaxation. No distortion of lower symmetry was looked for, except any that an order of spins or orbitals brings, so the crystal may be unstable against one.", "The values with spin–orbit coupling rest on a further run, with no atom moved and the spins started along c. All the others leave it out. With Pa to Cm we haven't tested the coupling's effect on the formation energy against measurement, and it can differ much between functionals and between programs.", "The hull is built from a list of measured and predicted phases of these elements, in the same method. Most of those were relaxed by a learned potential and then loosely by DFT, which in a few left the potential's cell as it was.", "In our tests the cohesive energies of 22 transition metals missed by 0.4 eV per atom on average, and a compound carries its elements' errors in proportion.", "In our tests the cohesive energies of Th to Cm missed by up to 1 eV per atom.", "The density takes Cm's mass number as 247.", "The states at the Fermi level are averaged over about 0.1 eV.", "Our list of phases has no other structure of this formula, so none was compared.", "Nearly all the compounds of Cm from which the hull is built are copies of like elements' compounds, so a missing competing phase is likelier than usual.", "Curium has no stable isotope, so this crystal is radioactive.", "r²SCAN can choose the wrong magnetic order in a metal."], "structure": {"cell": {"a": 4.215, "b": 5.188, "c": 8.234}, "sites": [["Cm", "4i", 0, 0, 0.3029], ["Ni", "4g", 0, 0.2569, 0], ["Cu", "2b", 0, 0.5, 0.5]], "relaxed_in": "r²SCAN", "before_relaxation": {"source": "a guess, made by putting other elements into another crystal's structure, with its cell estimated from like compounds, by learned potentials and a fit to DFT's volumes", "space_group": "Immm", "cell": {"a": 4.229, "b": 5.306, "c": 8.238}, "sites": [["Cm", "4i", 0, 0, 0.2997], ["Ni", "4g", 0, 0.2636, 0], ["Cu", "2b", 0, 0.5, 0.5]]}}, "values": {"formation_energy_eV_per_atom": -0.289, "energy_above_hull_meV_per_atom": 0, "cohesive_energy_eV_per_atom": 4.44, "band_gap_eV": 0.0, "states_at_fermi_level_per_eV_per_atom": 0.52, "unenhanced_sommerfeld_coefficient_mJ_per_K2_per_mol_of_atoms": 1.24, "density_g_per_cm3": 12.45, "volume_Å3_per_atom": 18.01, "magnetic_order": "antiferromagnetic", "kind_of_order_is_decided_in_this_method": true, "net_moment_μB_per_formula_unit": 0.0, "formation_energy_with_spin_orbit_eV_per_atom": -0.312, "band_gap_with_spin_orbit_eV": 0.0, "states_at_fermi_level_with_spin_orbit_per_eV_per_atom": 0.5, "dimensions_of_bonding": 3, "is_polar": false, "nearest_neighbours_Å": {"Ni–Cu": 2.49, "Cm–Ni": 2.83}, "neighbours": {"Cm": "6 Ni (2 at 2.83 and 4 at 2.94 Å), 4 Cu (2 at 3.06 and 2 at 3.27 Å) and 5 Cm (1 at 3.25 and 4 at 3.45 Å)", "Ni": "2 Cu at 2.49 Å, 2 Ni at 2.52 and 2.67 Å and 6 Cm (2 at 2.83 and 4 at 2.94 Å)", "Cu": "4 Ni at 2.49 Å and 8 Cm (4 at 3.06 and 4 at 3.27 Å) [icosahedron]"}, "lowest_mixture_of_other_formulas": [{"formula": "Cm3Ni3Cu", "space_group": "Cmcm", "share_of_atoms": 0.7, "formation_energy_eV_per_atom": -0.295, "structure_is_by_analogy": true}, {"formula": "CmCu2", "space_group": "Imma", "share_of_atoms": 0.15, "formation_energy_eV_per_atom": -0.176, "structure_is_by_analogy": true}, {"formula": "CmNi2", "space_group": "Fd-3m", "share_of_atoms": 0.15, "formation_energy_eV_per_atom": -0.35, "structure_is_by_analogy": true}], "energy_above_that_mixture_meV_per_atom": -3}, "notes_on_the_results": {"notes": ["The formation energy is relative to antiferromagnetic distorted double hcp Cm, ferromagnetic fcc Ni and fcc Cu.", "The relaxed crystal is itself among the listed phases, one built by analogy with a form of Sm₂Ni₂Cu."]}, "run_times": {"relaxation_and_ground_state": ["r²SCAN single point, 4 runs (5 atoms, spin-polarised): from 45 s (120 k-points) to 2.3 min (960 k-points) on 4 vCPUs (Intel Xeon), summing to 6.0 min.", "r²SCAN single point, 10 runs (10 atoms, spin-polarised): from 11 s (288 k-points, light settings) to 68 s (480 k-points) on 16 vCPUs, summing to 5.8 min.", "r²SCAN relaxation, 2 runs (480 k-points, spin-polarised): 3.1 min (5 atoms, 11 steps) and 7.1 min (10 atoms, 7 steps) on 16 vCPUs (Intel Xeon).", "r²SCAN single point with band energies (10 atoms, 480 k-points, bands at 356 k-points, spin-polarised): 1.9 min on 16 vCPUs (Intel Xeon).", "r²SCAN single point with density of states (10 atoms, 120 k-points, 960-point k-mesh for the density of states, spin-polarised): 41 s on 16 vCPUs (Intel Xeon).", "r²SCAN+SOC single point with density of states (10 atoms, 120 k-points, 960-point k-mesh for the density of states): 11 min on 16 vCPUs (Intel Xeon).", "Together these used 8.2 vCPU-hours."]}}